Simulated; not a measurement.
{"material": "amorphous SiO₂/largely crystalline HfO₂ with an oxide layer of 50% Ac and 50% Sn", "family": "dipole layers between amorphous silica and largely crystalline hafnia", "design": {"dopant": "Ac", "codopant": "Sn", "share": 50}, "added_cations_1e14_per_cm2": {"Ac": 3.63, "Sn": 3.63}, "method": "Learned potentials made this structure. NEP89 quenched the two films, and PET-MAD relaxed them, and then, with every mass set to 25 u, melted the middle of the stack at 5000 K, held it at 3200 K for 4.5 ps, cooled it to 1400 K in 9 ps and then to 100 K, and relaxed it. r²SCAN at 500 eV (PAW, Γ point, dipole correction) then relaxed it for up to 12 steps, towards 0.12 eV/Å. Atoms tagged 0 stayed where the potentials put them, and those tagged 2 moved as one body. The undoped stacks' and crystalline oxides' values were calculated beforehand in the DFT code, with the same PAW files. A threshold shift is the vacuum step of a blank, which is the same stack with a layer of HfO₂, less this stack's.", "check_against_measurements": "This method missed its check: for six elements, differences between mean shifts were 0.32 V off, where 0.25 was allowed and predicting no change gives 0.44. That supports a large change's direction, and not its size. The other quantities are unchecked. No measured shift was compared for Ac. No measured shift was compared for Sn.", "limits": "There is no silicon channel, gate metal or fixed charge, and the layer was put at the interface by hand. The potentials have no explicit long-range electrostatics. PET-MAD's energies favour large dipoles more than r²SCAN's do, so it probably exaggerates differences between layers. The slab's free faces can set its gap. The melt's height is fixed by an assumed volume for each oxide, which the added thickness mostly repeats.", "note": "This is one small glass. Its step scatters from glass to glass by 0.6 to 1.2 V, depending on the layer, so only the mean of many is a prediction. A state's shares are as the DFT code divides it among the atoms, and another division would give other shares.", "zero_of_the_shifts": "The blank only adds HfO₂ to HfO₂, which should shift nothing, yet its vacuum step lies 0.26 ± 0.05 V from that of the stack with no layer, for an unknown cause. So the zero of these shifts is unsure by about that much, and those from the blank were mostly more negative than the measured ones.", "threshold_shift_of_all_cells_V": {"mean": -0.503, "standard_error": 0.077, "cells": 111, "mean_from_the_stack_with_no_layer": -0.244}, "r2SCAN": {"vacuum_step_hafnia_less_silica_eV": -0.696, "slab_gap_eV": 2.345, "highest_filled_state_shares": {"O": 0.92, "Si": 0.01, "Hf": 0.04, "Ac": 0.03, "Sn": 0.0}, "lowest_empty_state_shares": {"O": 0.57, "Si": 0.02, "Hf": 0.02, "Ac": 0.01, "Sn": 0.38}, "threshold_shift_V": -0.57, "largest_force_left_eV_per_angstrom": 1.327, "dopants": {"Ac": {"effective_coordination_number": 6.56, "oxygen_bond_angstrom": 2.615, "share_of_its_oxygens_on_Si": 0.32, "share_of_its_oxygens_on_Hf": 0.72}, "Sn": {"effective_coordination_number": 4.6, "oxygen_bond_angstrom": 2.022, "share_of_its_oxygens_on_Si": 0.44, "share_of_its_oxygens_on_Hf": 0.5}}, "Si_O_Si_bridges": 43, "oxygens_on_one_Si": 11, "O_O_bonds": 0}, "structure_from_the_learned_potentials": {"cell_angstrom": [10.5, 10.5, 30.0], "elements": "O O Si O O O O O O Si Si O Si Si Si O O O Si O O O Si O O O Si Si O O Si O O O Si O Si O O Si O O O O O Si O Si O Si Si O O Si Si Si O O O O O Si O O O O Si Si O O O O Hf O O Hf Hf O O Hf O O O Hf O O O O O O O O O Hf O O O Hf Hf O O Hf O Hf O O Hf O Hf O Hf O O O Hf O Hf Hf O O O O O Hf Hf O Hf Hf Hf Hf O O O O O O Hf O O O O Hf O O Ac Sn Sn O O O O O O Ac O O Ac O Ac Sn Sn O O O O O", "tags": "0111101110000010111110111110000101101110001000100110001101101110110101012112212111112221121122221122211112222121211112222211211211111122112222221111111111111111111111", "positions_angstrom": [[4.499, 5.243, 8.292], [2.272, 2.951, 9.67], [6.986, 4.677, 11.699], [6.74, 2.682, 15.196], [0.734, 9.215, 10.427], [5.368, 9.921, 8.121], [9.899, 6.105, 13.905], [8.04, 3.555, 11.235], [9.575, 9.149, 12.416], [0.792, 3.009, 8.942], [7.914, 2.068, 6.668], [8.447, 5.785, 8.801], [2.76, 0.124, 5.928], [0.438, 2.083, 6.157], [7.748, 6.797, 9.909], [2.792, 8.955, 5.514], [4.413, 5.826, 13.252], [10.462, 6.898, 11.387], [9.858, 9.256, 13.994], [0.003, 4.398, 11.978], [8.665, 8.158, 10.059], [0.823, 3.657, 5.773], [2.09, 9.992, 10.946], [6.163, 1.003, 10.122], [1.716, 1.071, 11.039], [6.595, 4.588, 13.22], [2.742, 2.391, 11.117], [3.788, 9.513, 8.315], [1.086, 4.467, 8.223], [6.609, 2.054, 5.663], [2.963, 7.455, 6.345], [6.139, 6.945, 9.542], [4.731, 3.863, 6.038], [5.449, 9.809, 12.147], [4.994, 5.746, 9.771], [4.02, 1.155, 5.509], [3.269, 5.404, 12.177], [9.701, 2.036, 12.566], [2.526, 9.586, 12.488], [8.201, 5.135, 7.344], [9.337, 1.757, 5.915], [6.716, 5.608, 6.775], [3.044, 3.796, 11.925], [8.079, 3.522, 7.372], [2.84, 0.066, 7.547], [6.01, 0.874, 8.537], [7.695, 6.145, 11.404], [5.057, 2.26, 6.195], [9.622, 5.495, 6.574], [9.574, 3.197, 11.454], [5.554, 0.811, 11.611], [3.342, 8.028, 7.822], [1.396, 0.926, 5.467], [5.08, 5.308, 6.762], [0.105, 1.879, 13.909], [0.275, 5.865, 12.594], [7.493, 1.018, 7.858], [4.082, 1.543, 11.55], [6.427, 1.657, 12.703], [1.676, 6.366, 6.362], [3.723, 6.106, 10.73], [6.272, 1.397, 14.317], [10.087, 2.807, 9.964], [4.261, 6.503, 5.964], [3.303, 9.662, 9.883], [0.561, 8.452, 14.778], [0.707, 5.04, 6.711], [9.982, 8.379, 11.039], [0.707, 1.94, 7.739], [5.777, 4.564, 10.588], [5.08, 1.998, 7.808], [0.286, 10.087, 18.819], [9.023, 4.6, 22.994], [5.56, 10.019, 20.93], [9.019, 0.537, 16.643], [3.772, 2.014, 24.099], [7.272, 2.015, 24.101], [3.487, 7.733, 19.802], [5.521, 5.963, 24.474], [0.494, 0.102, 16.806], [6.221, 6.778, 19.113], [0.665, 7.548, 19.603], [5.733, 1.818, 19.856], [7.534, 9.67, 16.585], [0.268, 8.737, 22.718], [9.024, 3.158, 24.523], [3.771, 8.736, 22.715], [4.16, 2.497, 17.236], [3.21, 4.025, 14.874], [3.776, 6.015, 22.516], [9.002, 4.522, 20.914], [6.806, 4.269, 18.569], [7.266, 8.735, 22.716], [9.016, 9.849, 23.001], [7.27, 6.016, 22.516], [9.017, 0.715, 24.473], [0.656, 1.869, 17.68], [9.322, 8.651, 19.279], [5.519, 9.853, 23.004], [7.276, 3.486, 22.707], [2.021, 3.156, 24.517], [2.095, 8.936, 19.147], [2.171, 10.195, 20.811], [4.822, 3.348, 18.876], [2.204, 0.793, 15.831], [0.272, 6.017, 22.514], [5.524, 4.603, 22.992], [5.52, 0.718, 24.48], [0.268, 7.26, 24.104], [3.545, 10.422, 18.556], [3.77, 7.261, 24.104], [3.202, 2.485, 19.907], [9.016, 8.404, 24.528], [8.588, 1.846, 19.447], [7.256, 5.456, 20.245], [6.844, 10.434, 14.682], [3.703, 5.92, 20.327], [0.27, 2.013, 24.098], [2.019, 5.961, 24.47], [3.774, 3.485, 22.706], [2.02, 0.714, 24.471], [0.268, 0.766, 22.514], [8.958, 9.886, 20.9], [7.313, 0.498, 20.21], [7.266, 7.26, 24.105], [1.966, 5.06, 20.882], [5.104, 4.17, 14.584], [2.019, 9.848, 22.999], [4.164, 0.542, 16.735], [0.088, 5.661, 20.19], [0.172, 4.324, 18.788], [4.019, 9.596, 15.044], [1.834, 8.903, 17.131], [7.589, 9.621, 18.739], [3.778, 0.766, 22.516], [2.02, 8.404, 24.526], [3.986, 0.716, 20.409], [3.644, 4.963, 18.601], [7.267, 0.766, 22.517], [0.272, 3.486, 22.704], [5.517, 8.407, 24.533], [2.024, 4.6, 22.992], [9.02, 5.963, 24.472], [5.522, 3.16, 24.519], [0.394, 1.902, 20.062], [9.674, 6.93, 15.735], [2.948, 0.447, 13.924], [10.288, 0.293, 14.392], [8.375, 5.614, 16.55], [8.775, 6.804, 19.903], [6.393, 7.964, 16.219], [9.238, 8.314, 17.239], [1.678, 1.912, 13.466], [8.532, 2.928, 17.073], [5.388, 4.76, 20.84], [10.296, 2.848, 15.153], [5.603, 8.198, 13.82], [4.607, 1.559, 14.56], [1.865, 3.842, 16.657], [2.369, 7.492, 15.631], [6.607, 6.266, 17.26], [6.058, 0.427, 17.099], [5.4, 5.253, 16.14], [8.582, 8.567, 14.768], [1.886, 6.01, 12.784], [0.906, 6.162, 16.372]]}, "structure_after_r2SCAN": {"cell_angstrom": [10.5, 10.5, 30.0], "elements": "O O Si O O O O O O Si Si O Si Si Si O O O Si O O O Si O O O Si Si O O Si O O O Si O Si O O Si O O O O O Si O Si O Si Si O O Si Si Si O O O O O Si O O O O Si Si O O O O Hf O O Hf Hf O O Hf O O O Hf O O O O O O O O O Hf O O O Hf Hf O O Hf O Hf O O Hf O Hf O Hf O O O Hf O Hf Hf O O O O O Hf Hf O Hf Hf Hf Hf O O O O O O Hf O O O O Hf O O Ac Sn Sn O O O O O O Ac O O Ac O Ac Sn Sn O O O O O", "tags": "0111101110000010111110111110000101101110001000100110001101101110110101012112212111112221121122221122211112222121211112222211211211111122112222221111111111111111111111", "positions_angstrom": [[4.499, 5.243, 8.292], [2.055, 3.036, 9.99], [7.033, 4.79, 11.631], [6.631, 2.438, 15.038], [0.761, 9.007, 10.032], [5.368, 9.921, 8.121], [9.772, 5.883, 13.525], [8.082, 3.628, 11.396], [9.653, 9.01, 12.085], [0.792, 3.009, 8.942], [7.914, 2.068, 6.668], [8.447, 5.785, 8.801], [2.76, 0.124, 5.928], [0.438, 2.083, 6.157], [7.703, 6.85, 9.784], [2.792, 8.955, 5.514], [4.152, 5.88, 13.524], [10.437, 6.721, 11.044], [10.003, 9.068, 13.647], [0.192, 4.208, 11.754], [8.634, 8.184, 9.826], [0.823, 3.657, 5.773], [2.002, 9.847, 10.694], [6.039, 1.027, 10.119], [1.634, 0.896, 10.728], [6.523, 4.938, 13.131], [2.517, 2.256, 11.389], [3.788, 9.513, 8.315], [1.086, 4.467, 8.223], [6.609, 2.054, 5.663], [2.963, 7.455, 6.345], [6.095, 6.987, 9.472], [4.731, 3.863, 6.038], [5.386, 9.689, 12.085], [5.014, 5.739, 9.745], [4.02, 1.155, 5.509], [3.278, 5.332, 12.224], [9.761, 1.878, 12.341], [2.261, 9.368, 12.238], [8.201, 5.135, 7.344], [9.337, 1.757, 5.915], [6.716, 5.608, 6.775], [3.228, 3.731, 11.99], [8.079, 3.522, 7.372], [2.84, 0.066, 7.547], [6.01, 0.874, 8.537], [7.664, 6.295, 11.335], [5.057, 2.26, 6.195], [9.622, 5.495, 6.574], [9.589, 3.109, 11.307], [5.462, 0.704, 11.577], [3.342, 8.028, 7.822], [1.396, 0.926, 5.467], [5.08, 5.308, 6.762], [0.232, 1.678, 13.62], [0.265, 5.728, 12.282], [7.493, 1.018, 7.858], [3.902, 1.279, 11.739], [6.348, 1.59, 12.624], [1.676, 6.366, 6.362], [3.862, 6.084, 10.848], [6.346, 1.076, 14.181], [9.896, 2.81, 9.749], [4.261, 6.503, 5.964], [3.377, 9.574, 9.872], [0.73, 8.19, 14.313], [0.707, 5.04, 6.711], [10.022, 8.24, 10.707], [0.707, 1.94, 7.739], [5.899, 4.576, 10.477], [5.08, 1.998, 7.808], [0.53, 9.559, 18.464], [9.193, 3.959, 22.668], [5.77, 9.403, 20.603], [9.247, 0.175, 16.364], [3.941, 1.373, 23.774], [7.441, 1.374, 23.776], [3.628, 7.114, 19.465], [5.69, 5.322, 24.149], [0.676, -0.289, 16.506], [6.397, 6.3, 18.856], [0.841, 6.999, 19.219], [5.953, 1.195, 19.503], [7.757, 9.32, 16.262], [0.437, 8.096, 22.392], [9.194, 2.517, 24.198], [3.941, 8.095, 22.39], [4.272, 1.947, 17.035], [3.546, 3.32, 14.644], [3.945, 5.374, 22.19], [9.176, 3.98, 20.565], [7.016, 3.772, 18.29], [7.436, 8.094, 22.391], [9.186, 9.208, 22.676], [7.439, 5.375, 22.19], [9.187, 0.074, 24.148], [0.958, 1.414, 17.407], [9.54, 8.128, 18.941], [5.689, 9.212, 22.679], [7.446, 2.845, 22.382], [2.19, 2.515, 24.192], [2.31, 8.36, 18.778], [2.351, 9.564, 20.483], [5.054, 2.794, 18.66], [2.362, 0.303, 15.357], [0.442, 5.376, 22.189], [5.694, 3.962, 22.667], [5.69, 0.077, 24.155], [0.438, 6.618, 23.779], [3.7, 9.858, 18.281], [3.94, 6.62, 23.778], [3.458, 1.903, 19.697], [9.185, 7.763, 24.203], [8.833, 1.284, 19.216], [7.434, 4.959, 19.974], [7.185, 10.218, 14.375], [3.835, 5.318, 20.043], [0.44, 1.372, 23.772], [2.189, 5.32, 24.145], [3.944, 2.844, 22.38], [2.19, 0.073, 24.146], [0.437, 0.125, 22.189], [9.181, 9.292, 20.57], [7.522, -0.067, 19.92], [7.436, 6.619, 23.78], [2.09, 4.437, 20.529], [5.313, 3.994, 14.494], [2.189, 9.207, 22.674], [4.23, 0.085, 16.493], [0.24, 5.132, 19.848], [0.252, 3.997, 18.266], [3.881, 8.664, 14.501], [2.13, 8.436, 16.687], [7.829, 9.133, 18.376], [3.947, 0.125, 22.191], [2.189, 7.762, 24.201], [4.203, 0.105, 20.112], [3.797, 4.356, 18.337], [7.437, 0.125, 22.192], [0.442, 2.845, 22.378], [5.686, 7.766, 24.208], [2.193, 3.959, 22.667], [9.19, 5.322, 24.147], [5.692, 2.519, 24.193], [0.659, 1.194, 19.882], [9.872, 6.597, 15.368], [3.094, 0.077, 13.491], [10.478, 0.079, 14.052], [8.595, 5.274, 16.245], [8.949, 6.3, 19.573], [6.711, 7.55, 15.878], [9.564, 7.936, 16.85], [1.794, 1.767, 13.006], [8.901, 2.597, 17.02], [5.552, 4.155, 20.504], [10.554, 2.589, 14.908], [6.131, 7.829, 13.444], [4.738, 0.683, 14.434], [2.133, 3.47, 16.476], [2.486, 7.426, 14.942], [6.844, 5.91, 17.003], [6.112, -0.175, 16.722], [5.36, 5.024, 16.107], [8.779, 8.323, 14.435], [1.832, 5.992, 12.655], [1.353, 5.948, 15.653]]}, "run_times": ["melt and quench of 2 cells with the learned potential PET-MAD, 64 runs (166 atoms): 2,729 to 7,114 s each on 4 vCPUs (AMD EPYC, Intel Xeon).", "r²SCAN relaxation, 127 runs (166 atoms): 375 to 3,554 s each on 16 vCPUs (AMD EPYC, Intel Xeon).", "HSE06 single point, 3 runs (166 atoms): 745 to 1,917 s each on 16 vCPUs (AMD EPYC, Intel Xeon)."]}